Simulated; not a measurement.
{"material": "Cd(0001) on S-ended Ti₂SC(0001) (211 MAX structure)", "family": "metal films on conducting carbides and nitrides", "design": {"metal": "Cd(0001)", "substrate": "Ti2SC(0001):S"}, "interface": "Cd(0001) on S-ended Ti₂SC(0001) (211 MAX structure)", "metal_structure": "hcp", "model": "A clean film on a clean face, at 0 K. It is strained to a common cell with at least six of its atoms to a layer, and never to a smaller one or a multiple of that, even where the two lattices match, so it usually meets the face at many different sites. The work of adhesion is the work to part them, or twice the metal's surface energy if that is less. The contact angle follows from it by the Young–Dupré equation.", "method": "r²SCAN+rVV10 with PAW at 450 eV, in the DFT code. The learned potential PET-MAD searched for the face's reconstruction and the film's placing, and DFT relaxed the lowest that it found, with the ceramic's lower half held and the film's outer layers rigid. There is no dipole correction. Each material's crystal and surface energy, and an insulator's band edges, were calculated once beforehand, and aren't among this design's timed runs.", "check_against_measurements": {"summary": "The work of adhesion was compared with published wetting, mostly read at second hand (Samsonov 1980, Xiao 1996, Nicholas 1998, Frage 2002, and others). Nearly all is of liquid drops, whose works were divided by 0.78, the median ratio of the liquids' measured tensions to the calculated surface energies. Only six pairs on these crystals were scored, too few for a verdict. Changes between Ag, Cu, Co and Ni on TiN were 0.89 J/m² off, against 1.68 for predicting none. The one change of substrate was 2.7 J/m² off, against a single doubtful angle for Co on ZrN, so the least change is supported only for a change of metal. On TiN and TiC, Ag, Cu, Co and Sn came out 0.5 to 1.2 J/m² too high. Pairs that reacted in the laboratory or were disputed were left out, though some are allowed here, such as Co on TiC. The angle was not scored, and the height is unchecked. Those six are all on the rock salt structure. Two that were found later, Cu on Mo₂C and Ag on Ti₂SnC, were missed by 0.1 and 0.2 J/m². The second was calculated to wet fully, so its value is just twice silver's surface energy. The other structures are unchecked, as are films of Sb, Bi and compounds.", "properties": {"work of adhesion": {"bar": "missed, with an error in a change of 1.30 J/m² where at most 0.45 was allowed, on 4 independent changes where 8 were needed", "least_change_taken_as_resolved": "1.5 J/m²"}}}, "warnings": ["This face's ending names its highest atoms, or an ionic crystal's highest cation, which needn't make up its whole outer plane."], "work_of_adhesion_J_per_m2": 0.92, "work_to_part_J_per_m2": 1.18, "work_to_part_before_sides_relax_J_per_m2": 1.41, "work_to_part_by_PET_MAD_J_per_m2": 0.7, "given_back_as_sides_relax_J_per_m2": {"film": 0.18, "ceramic": 0.05}, "contact_angle_degrees": 0, "metal_surface_energy_J_per_m2": 0.46, "ceramic_surface_energy_mean_of_both_faces_J_per_m2": 2.76, "first_layer_above_highest_ceramic_atom_angstrom": 2.74, "first_layer_to_nearest_ceramic_atom": {"Cd–S": {"least_angstrom": 2.65, "mean_angstrom": 3.01, "film_atoms": 12, "film_atoms_near_the_least": 7, "near_means_within_angstrom": 0.35}, "Cd–Ti": {"least_angstrom": 3.78, "mean_angstrom": 4.46, "film_atoms": 12, "film_atoms_near_the_least": 3, "near_means_within_angstrom": 0.35}, "Cd–C": {"least_angstrom": 5.13, "mean_angstrom": 5.62, "film_atoms": 12, "film_atoms_near_the_least": 3, "near_means_within_angstrom": 0.35}}, "in_the_top_angstrom_of_a_cell_of_the_bare_face": "1 S", "area_angstrom2": 88.4, "film_principal_strains": [0.0357, -0.0679], "angle_as_laid_between_film_shortest_in_plane_bond_and_face_shortest_repeat_degrees": 27.5, "k_mesh": [5, 2, 1], "crystals": ["Ti₂SC is indexed in P63/mmc, with a = 3.195 Å, c = 11.201 Å, as DFT relaxed it. It started from the Crystallography Open Database's entry 9008971, which PET-MAD relaxed first."], "structure_relaxed_by_PET_MAD": {"cell_angstrom": [[4.793, -2.767, 0.0], [7.989, 13.837, 0.0], [0.0, 0.0, 32.18]], "elements": ["S", "S", "S", "S", "S", "S", "S", "S", "S", "S", "Ti", "Ti", "Ti", "Ti", "Ti", "Ti", "Ti", "Ti", "Ti", "Ti", "C", "C", "C", "C", "C", "C", "C", "C", "C", "C", "Ti", "Ti", "Ti", "Ti", "Ti", "Ti", "Ti", "Ti", "Ti", "Ti", "S", "S", "S", "S", "S", "S", "S", "S", "S", "S", "Ti", "Ti", "Ti", "Ti", "Ti", "Ti", "Ti", "Ti", "Ti", "Ti", "C", "C", "C", "C", "C", "C", "C", "C", "C", "C", "Ti", "Ti", "Ti", "Ti", "Ti", "Ti", "Ti", "Ti", "Ti", "Ti", "Cd", "Cd", "Cd", "Cd", "Cd", "Cd", "Cd", "Cd", "Cd", "Cd", "Cd", "Cd", "Cd", "Cd", "Cd", "Cd", "Cd", "Cd", "Cd", "Cd", "Cd", "Cd", "Cd", "Cd", "Cd", "Cd", "Cd", "Cd", "Cd", "Cd", "Cd", "Cd", "Cd", "Cd", "Cd", "Cd", "Cd", "Cd", "Cd", "Cd", "Cd", "Cd", "Cd", "Cd", "Cd", "Cd", "Cd", "Cd"], "positions_angstrom": [[9.587, 7.367, 14.931], [7.987, 10.147, 14.939], [7.987, 4.613, 14.929], [6.398, 7.378, 14.93], [6.397, 1.85, 14.933], [4.797, 4.613, 14.936], [4.785, -0.918, 14.945], [3.194, 1.843, 14.942], [11.178, 10.147, 14.936], [9.577, 12.915, 14.937], [7.99, 6.457, 13.391], [6.391, 9.214, 13.396], [6.393, 3.691, 13.394], [4.8, 6.455, 13.382], [4.792, 0.922, 13.391], [3.202, 3.694, 13.401], [11.18, 11.993, 13.402], [1.598, 0.927, 13.405], [9.588, 9.223, 13.387], [7.985, 11.99, 13.4], [11.187, 8.3, 12.169], [9.586, 11.071, 12.171], [9.59, 5.535, 12.165], [7.991, 8.3, 12.166], [7.991, 2.765, 12.168], [6.396, 5.532, 12.163], [6.394, 0.0, 12.173], [4.796, 2.768, 12.17], [12.782, 11.071, 12.176], [3.194, 0.002, 12.173], [9.589, 7.38, 11.064], [7.988, 10.149, 11.066], [7.99, 4.613, 11.063], [6.394, 7.381, 11.061], [6.393, 1.845, 11.067], [4.795, 4.612, 11.064], [4.794, -0.922, 11.07], [3.195, 1.848, 11.068], [11.186, 10.15, 11.067], [1.597, -0.919, 11.07], [7.989, 6.457, 9.363], [6.391, 9.224, 9.363], [6.391, 3.69, 9.363], [4.793, 6.457, 9.363], [4.793, 0.922, 9.363], [3.196, 3.69, 9.363], [3.196, -1.845, 9.363], [1.598, 0.922, 9.363], [9.586, 9.224, 9.363], [7.989, 11.992, 9.363], [9.586, 7.38, 7.686], [7.989, 10.147, 7.686], [7.989, 4.612, 7.686], [6.391, 7.38, 7.686], [6.391, 1.845, 7.686], [4.793, 4.612, 7.686], [4.793, -0.922, 7.686], [3.196, 1.845, 7.686], [11.184, 10.147, 7.686], [1.598, -0.922, 7.686], [11.184, 8.302, 6.503], [9.586, 11.07, 6.503], [9.586, 5.535, 6.503], [7.989, 8.302, 6.503], [7.989, 2.768, 6.503], [6.391, 5.535, 6.503], [6.391, 0.0, 6.503], [4.793, 2.768, 6.503], [4.793, -2.767, 6.503], [3.195, 0.0, 6.503], [7.988, 6.458, 5.5], [6.39, 9.225, 5.5], [6.39, 3.69, 5.5], [4.793, 6.458, 5.5], [4.793, 0.923, 5.5], [3.195, 3.69, 5.5], [3.195, -1.844, 5.5], [1.597, 0.923, 5.5], [9.586, 9.225, 5.5], [7.988, 11.992, 5.5], [11.902, 11.417, 18.213], [14.504, 12.992, 18.262], [9.349, 6.823, 17.661], [11.841, 8.412, 18.196], [14.32, 10.068, 17.637], [12.108, 14.391, 17.292], [6.651, 2.12, 17.646], [9.253, 3.699, 17.219], [11.687, 5.322, 17.971], [9.473, 9.822, 17.267], [9.065, 0.775, 18.148], [6.874, 5.106, 18.23], [11.078, 9.804, 21.104], [13.595, 11.435, 21.014], [8.44, 5.207, 20.98], [10.939, 6.793, 20.768], [13.492, 8.434, 20.873], [11.2, 12.841, 20.875], [13.741, 14.452, 20.961], [8.305, 2.226, 21.006], [10.83, 3.823, 20.994], [8.57, 8.216, 20.992], [16.138, 13.047, 21.043], [5.896, 3.576, 20.896], [12.08, 11.539, 23.895], [14.61, 13.154, 23.895], [9.418, 6.927, 23.895], [11.947, 8.542, 23.895], [14.477, 10.156, 23.895], [12.214, 14.537, 23.895], [6.755, 2.315, 23.895], [9.284, 3.929, 23.895], [11.814, 5.544, 23.895], [9.551, 9.925, 23.895], [9.151, 0.931, 23.895], [6.888, 5.313, 23.895], [11.193, 10.002, 26.68], [13.723, 11.616, 26.68], [8.53, 5.39, 26.68], [11.06, 7.004, 26.68], [13.59, 8.618, 26.68], [11.326, 13.0, 26.68], [13.856, 14.614, 26.68], [8.397, 2.392, 26.68], [10.927, 4.006, 26.68], [8.663, 8.388, 26.68], [16.252, 13.231, 26.68], [6.0, 3.776, 26.68]]}, "structure_relaxed_by_DFT": {"cell_angstrom": [[4.793, -2.767, 0.0], [7.989, 13.837, 0.0], [0.0, 0.0, 32.18]], "elements": ["S", "S", "S", "S", "S", "S", "S", "S", "S", "S", "Ti", "Ti", "Ti", "Ti", "Ti", "Ti", "Ti", "Ti", "Ti", "Ti", "C", "C", "C", "C", "C", "C", "C", "C", "C", "C", "Ti", "Ti", "Ti", "Ti", "Ti", "Ti", "Ti", "Ti", "Ti", "Ti", "S", "S", "S", "S", "S", "S", "S", "S", "S", "S", "Ti", "Ti", "Ti", "Ti", "Ti", "Ti", "Ti", "Ti", "Ti", "Ti", "C", "C", "C", "C", "C", "C", "C", "C", "C", "C", "Ti", "Ti", "Ti", "Ti", "Ti", "Ti", "Ti", "Ti", "Ti", "Ti", "Cd", "Cd", "Cd", "Cd", "Cd", "Cd", "Cd", "Cd", "Cd", "Cd", "Cd", "Cd", "Cd", "Cd", "Cd", "Cd", "Cd", "Cd", "Cd", "Cd", "Cd", "Cd", "Cd", "Cd", "Cd", "Cd", "Cd", "Cd", "Cd", "Cd", "Cd", "Cd", "Cd", "Cd", "Cd", "Cd", "Cd", "Cd", "Cd", "Cd", "Cd", "Cd", "Cd", "Cd", "Cd", "Cd", "Cd", "Cd"], "positions_angstrom": [[9.589, 7.366, 14.9], [7.977, 10.165, 14.908], [7.968, 4.624, 14.906], [6.411, 7.399, 14.91], [6.397, 1.855, 14.898], [4.793, 4.598, 14.921], [4.787, -0.924, 14.915], [3.183, 1.846, 14.913], [11.187, 10.159, 14.91], [9.581, 12.918, 14.895], [7.992, 6.46, 13.36], [6.392, 9.226, 13.357], [6.387, 3.694, 13.361], [4.793, 6.455, 13.373], [4.789, 0.924, 13.364], [3.2, 3.693, 13.37], [11.183, 11.996, 13.364], [1.596, 0.929, 13.367], [9.586, 9.229, 13.365], [7.984, 11.997, 13.362], [11.183, 8.304, 12.168], [9.584, 11.073, 12.165], [9.588, 5.534, 12.167], [7.99, 8.303, 12.166], [7.99, 2.769, 12.169], [6.391, 5.537, 12.171], [6.391, 0.004, 12.171], [4.794, 2.769, 12.168], [12.78, 11.073, 12.169], [3.193, 0.003, 12.166], [9.588, 7.382, 11.068], [7.989, 10.148, 11.068], [7.991, 4.612, 11.07], [6.39, 7.378, 11.069], [6.392, 1.845, 11.07], [4.794, 4.614, 11.069], [4.792, -0.92, 11.069], [3.196, 1.848, 11.069], [11.183, 10.149, 11.067], [1.597, -0.92, 11.069], [7.989, 6.457, 9.363], [6.391, 9.224, 9.363], [6.391, 3.69, 9.363], [4.793, 6.457, 9.363], [4.793, 0.922, 9.363], [3.196, 3.69, 9.363], [3.196, -1.845, 9.363], [1.598, 0.922, 9.363], [9.586, 9.224, 9.363], [7.989, 11.992, 9.363], [9.586, 7.38, 7.686], [7.989, 10.147, 7.686], [7.989, 4.612, 7.686], [6.391, 7.38, 7.686], [6.391, 1.845, 7.686], [4.793, 4.612, 7.686], [4.793, -0.922, 7.686], [3.196, 1.845, 7.686], [11.184, 10.147, 7.686], [1.598, -0.922, 7.686], [11.184, 8.302, 6.503], [9.586, 11.07, 6.503], [9.586, 5.535, 6.503], [7.989, 8.302, 6.503], [7.989, 2.768, 6.503], [6.391, 5.535, 6.503], [6.391, 0.0, 6.503], [4.793, 2.768, 6.503], [4.793, -2.767, 6.503], [3.195, 0.0, 6.503], [7.988, 6.458, 5.5], [6.39, 9.225, 5.5], [6.39, 3.69, 5.5], [4.793, 6.458, 5.5], [4.793, 0.923, 5.5], [3.195, 3.69, 5.5], [3.195, -1.844, 5.5], [1.597, 0.923, 5.5], [9.586, 9.225, 5.5], [7.988, 11.992, 5.5], [11.971, 11.449, 18.032], [14.532, 13.035, 18.151], [9.397, 6.865, 17.575], [11.931, 8.47, 18.008], [14.386, 10.1, 17.548], [12.138, 14.409, 17.174], [6.662, 2.146, 17.559], [9.217, 3.731, 17.139], [11.737, 5.354, 17.558], [9.524, 9.847, 17.168], [9.084, 0.818, 17.895], [6.892, 5.215, 18.076], [11.098, 9.789, 20.891], [13.628, 11.451, 20.833], [8.481, 5.221, 20.865], [10.943, 6.747, 20.244], [13.496, 8.414, 20.766], [11.222, 12.837, 20.648], [13.79, 14.477, 20.868], [8.373, 2.231, 20.862], [10.872, 3.84, 20.831], [8.597, 8.216, 20.902], [16.192, 13.072, 20.834], [5.964, 3.572, 20.488], [12.064, 11.486, 23.606], [14.594, 13.1, 23.606], [9.401, 6.873, 23.606], [11.931, 8.488, 23.606], [14.46, 10.102, 23.606], [12.197, 14.484, 23.606], [6.738, 2.261, 23.606], [9.268, 3.876, 23.606], [11.798, 5.49, 23.606], [9.534, 9.871, 23.606], [9.135, 0.878, 23.606], [6.871, 5.259, 23.606], [11.176, 9.948, 26.392], [13.706, 11.562, 26.392], [8.513, 5.336, 26.392], [11.043, 6.95, 26.392], [13.573, 8.565, 26.392], [11.309, 12.946, 26.392], [13.839, 14.56, 26.392], [8.38, 2.338, 26.392], [10.91, 3.952, 26.392], [8.646, 8.334, 26.392], [16.236, 13.177, 26.392], [5.984, 3.722, 26.392]]}, "work_of_adhesion_is_capped": "The calculated work to part is larger than the metal's own work of cohesion, so the work of adhesion is the latter. The work to part is the interface's, and a margin of under about 0.1 J/m² doesn't settle which would break first.", "run_times": ["search of a film's placings with PET-MAD (128 atoms): 87 s on 16 vCPUs (Intel Xeon).", "r²SCAN+rVV10 relaxation of a slab, 5 runs (48 to 128 atoms): 98 to 986 s each on 16 vCPUs (AMD EPYC, Intel Xeon)."]}